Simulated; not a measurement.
{"formula": "LaPdAu4", "space_group": "F-43m", "property": "Bader charges", "method": {"name": "r²SCAN, with Bader's analysis of the density", "program": "our DFT code", "known_error": "In our tests on over 100 crystals, our DFT code's and VASP's mean charges of an element differed by 0.01 e in the median, and by about 0.3 e at most, in perchlorates, where our DFT code's match a calculation with all the electrons."}, "notes": ["A Bader charge is not an oxidation state: in a salt it's usually smaller, and in an alloy it also counts how the atoms share the space.", "Our own script averages the atoms' charges, and gives any maximum of the density on a bond between two like atoms of a non-metal or metalloid to those atoms.", "Electrons between the atoms, as in an electride, count as an atom's unless the density has a maximum there.", "The values leave out spin–orbit coupling."], "values": {"mean_charges_e": {"La": 1.71, "Pd": -0.3, "Au": -0.35}, "mean_basin_volumes_Å3": {"La": 20.0, "Pd": 21.1, "Au": 19.7}}, "structure": {"cell": {"a": 7.826}, "sites": [["La", "4a", 0, 0, 0], ["Pd", "4c", 0.25, 0.25, 0.25], ["Au", "16e", 0.6242, 0.6242, 0.6242]], "relaxed_in": "r²SCAN", "starting_structure": "a calculated one from the Alexandria database"}, "ground_state": {"method": "r²SCAN", "program": "our DFT code", "energy_above_hull_meV_per_atom": 82, "magnetic_order": "none"}, "run_times": {"this_property": ["Our DFT code, r²SCAN single point with Bader charges (6 atoms, 9×9×9 k-mesh): 21 s on 4 vCPUs (Intel Xeon)."]}}